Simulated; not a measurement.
{"formula": "CuHf2S4", "space_group": "Fd-3m", "property": "band gap", "method": {"name": "HSE06, without phonons or spin–orbit coupling", "program": "dft", "known_error": "In our tests HSE06 closed several narrow gaps, of up to 0.3 eV, and an optical one of 0.75 eV. A zero can also be false where the real crystal has a lower symmetry."}, "notes": ["The calculation keeps the crystal's symmetry, so it could miss a gap that needs orbitals or charges to order, or atoms to pair."], "structure": {"origin_choice": 2, "cell": {"a": 10.321}, "sites": [["Cu", "8a", 0.125, 0.125, 0.125], ["Hf", "16d", 0.5, 0.5, 0.5], ["S", "32e", 0.2522, 0.2522, 0.2522]], "relaxed_in": "r²SCAN", "starting_structure": "a calculated one from the Alexandria database"}, "values": {"band_gap_eV": 0.0}, "ground_state": {"method": "r²SCAN", "program": "dft", "energy_above_hull_meV_per_atom": 34, "band_gap_eV": 0.0, "band_gap_with_spin_orbit_eV": 0.0, "magnetic_order": "none"}, "run_times": {"this_property": ["HSE06 single point with band energies (14 atoms, 4×4×4 k-mesh, bands at 1 k-point): 28 s on 16 vCPUs (AMD EPYC).", "HSE06 single point (14 atoms, 4×4×4 k-mesh): 23 s on 16 vCPUs (AMD EPYC).", "Together these used 14 vCPU-minutes."]}}